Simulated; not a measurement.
{"formula": "Bi2CdGeO6", "space_group": "P2_1/c", "property": "Bader charges", "method": {"name": "r²SCAN, with Bader's analysis of the density", "program": "our DFT code", "known_error": "In our tests on over 100 crystals, our DFT code's and VASP's mean charges of an element differed by 0.01 e in the median, and by about 0.3 e at most, in perchlorates, where our DFT code's match a calculation with all the electrons."}, "notes": ["Sites are numbered by element in the order of the structure's list, and are given only where an element's atoms differ by 0.05 e or more.", "A Bader charge is not an oxidation state: in a salt it's usually smaller, and in an alloy it also counts how the atoms share the space.", "Our own script averages the atoms' charges, and gives any maximum of the density on a bond between two like atoms of a non-metal or metalloid to those atoms.", "The values leave out spin–orbit coupling.", "The remaining notes are on the crystal's structure and ground state.", "With spin–orbit coupling a gap in r²SCAN is usually too narrow, so it needn't be nearer the real one than the gap without."], "caution": "The crystal's structure or ground state is in some doubt; see the notes after the results.", "values": {"mean_charges_e": {"Bi": 1.94, "Cd": 1.34, "Ge": 2.44, "O": -1.28}, "charges_of_unlike_sites_e": {"O1": -1.29, "O2": -1.3, "O3": -1.3, "O4": -1.31, "O5": -1.23, "O6": -1.22}, "mean_basin_volumes_Å3": {"Bi": 20.4, "Cd": 15.3, "Ge": 7.9, "O": 14.5}}, "structure": {"cell": {"a": 10.227, "b": 5.62, "c": 14.51, "beta": 133.54}, "sites": [["Bi", "4e", 0.1408, 0.2155, 0.25], ["Bi", "4e", 0.3402, 0.7158, 0.232], ["Cd", "4e", 0.3899, 0.7452, -0.0003], ["Ge", "4e", 0.1521, 0.2337, 0.0003], ["O", "4e", 0.0729, 0.6371, 0.6272], ["O", "4e", 0.1772, 0.13, 0.6208], ["O", "4e", 0.1962, 0.066, 0.4314], ["O", "4e", 0.2981, -0.0111, 0.0681], ["O", "4e", 0.3287, 0.5094, 0.3548], ["O", "4e", 0.3794, 0.0112, 0.3505]], "relaxed_in": "r²SCAN", "starting_structure": "a calculated one from the Materials Project"}, "ground_state": {"method": "r²SCAN", "program": "our DFT code", "energy_above_hull_meV_per_atom": 0, "magnetic_order": "none"}, "notes_on_the_results": {"notes": ["The remaining notes are on the crystal's structure and ground state.", "The ground state's band edges weren't searched for again with spin–orbit coupling, so its gap with that may be too wide.", "Without spin–orbit coupling, a wide gap in r²SCAN of an oxide of Bi is typically within about 10% of the measured edge of absorption."]}, "run_times": {"this_property": ["Our DFT code, r²SCAN single point with Bader charges (40 atoms, 72 k-points): 31 s on 16 vCPUs (Intel Xeon)."]}}